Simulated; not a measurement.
{"formula": "Sb2Te3", "space_group": "C2/m", "property": "point defect", "of": {"defect": "Sb vacancy", "site": ["Sb", "4i", 0.0185, 0, 0.2855]}, "method": {"name": "HSE06 supercell at one k-point, with the atoms held where r²SCAN+rVV10 left them after a search in PBEsol, and corrected for its size", "program": "VASP 6.6.1, with our DFT code for the band gap and the permittivities, our DFT code for the step to the valence-band top, and pydefect 0.10.1 for the correction", "known_error": "This sort of defect wasn't checked systematically, but donors' levels deeper than 0.1 eV were 0.3 eV from measured ones on average, and anion vacancies' 0.5 eV. Any check of this hybrid's levels against measurement, here or in the notes, used r²SCAN's step from the supercell's highest filled level to the valence-band top. None was repeated with the hybrid's own step, which is used here. That step is calculated in our DFT code, and is taken to be the same in VASP."}, "notes": ["Charges from +1 to −3 were calculated, in a supercell of 50 atoms whose images lie 10.2 Å apart. There, at one mean-value k-point, away from Γ, VASP relaxed 30 defect structures with PBEsol, and then, with r²SCAN+rVV10, the best at each charge that the defect held. A relaxation stops, often at its first step in the second functional, once it is predicted to gain under 4 meV more in the first or 8 meV in the second, and that gain is counted. One that runs out of steps may have up to 50 meV left. The size correction (after Kumagai and Oba) uses a static permittivity of 17 to 183 by axis, from our DFT code's perturbation theory with r²SCAN. That functional gives this crystal a direct gap of only 0.43 eV, so the permittivity is a rough one, from a coarse k-mesh that avoids the points of high symmetry. Of two sites it is on the one that is lowest at a charge of −3, by 0.09 eV in PBEsol. Its other charges were started only there, and on another site its levels may differ.", "The remaining notes are on the crystal's structure and ground state.", "Without spin–orbit coupling, a narrow gap in r²SCAN+rVV10 of a compound of Sb, Te, Hg or Tl can be too wide as well as too narrow.", "With spin–orbit coupling a gap in r²SCAN+rVV10 is usually too narrow, so it needn't be nearer the real one than the gap without."], "values": {"host_band_gap_eV": 0.52, "stable_charges": [1, -1, -3], "transition_levels": [{"charges": "+1/-1", "above_valence_band_eV": 0.27, "below_conduction_band_eV": 0.25}, {"charges": "-1/-3", "above_valence_band_eV": 0.28, "below_conduction_band_eV": 0.24}]}, "structure": {"cell": {"a": 15.457, "b": 4.247, "c": 10.175, "beta": 95.4}, "sites": [["Sb", "4i", 0.0185, 0, 0.2855], ["Sb", "4i", 0.2352, 0, 0.6837], ["Te", "4i", 0.1698, 0, 0.1454], ["Te", "4i", 0.3638, 0, 0.5035], ["Te", "4i", 0.427, 0, 0.1381]], "relaxed_in": "r²SCAN+rVV10", "starting_structure": "a calculated one from the Materials Project"}, "ground_state": {"method": "r²SCAN+rVV10", "program": "our DFT code", "energy_above_hull_meV_per_atom": null, "magnetic_order": "none"}, "notes_on_the_results": {"notes": ["VASP then ran HSE06 on five of the defect's structures and on the perfect cell, with the atoms held. Those are the states that were stable in r²SCAN or might become so, and the hybrid hasn't tested any other charge. The valence-band top is the perfect cell's highest level, moved by HSE06's own step from its k-point to the true top, and the gap of 0.5 eV is HSE06's by our DFT code. These values leave out spin–orbit coupling, which narrows the ground state's gap by 0.11 eV. The step from the perfect cell's highest filled level to the valence-band top is 0.30 eV, by two HSE06 runs in our DFT code on r²SCAN+rVV10's structures: the perfect supercell at its one k-point, and the crystal's own cell on a k-mesh. Having only one k-point shifts that level, usually downwards through the exact exchange, and counting the step from it cancels that error.", "A hybrid can put a charge's structures and spins in another order than r²SCAN+rVV10 does, and tends to favour bonds between anions. So any other one that r²SCAN+rVV10 had relaxed was to be repeated too, if by r²SCAN+rVV10's differences of energy it would come within 0.2 eV of being stable in HSE06, or within 0.8 eV where it has more such bonds than r²SCAN+rVV10's choice. That added three runs, at a charge of +1 and −1. For the charge of +1, another structure lies 0.07 eV below the first one that HSE06 ran, and takes its place. r²SCAN+rVV10 had put it about as low as its own choice.", "As the Fermi level rises through the gap, the defect's charge goes from +1 to −1, then −3. (+1/−1) lies 0.27 eV above the valence-band top and 0.25 eV below the conduction-band bottom. It takes more than one electron at once (negative U), and there the charge 0 lies 0.25 eV higher by a hydrogen-like estimate. (−1/−3) lies 0.28 eV above the valence-band top and 0.24 eV below the conduction-band bottom. It takes more than one electron at once (negative U), and there the charge −2 lies 0.27 eV higher by a hydrogen-like estimate.", "Counting from the valence-band top, the study from r²SCAN+rVV10's energies, in the same gap, has (+1/−1) at 0.18 eV; (−1/−3) at 0.21 eV.", "At a charge of −3, its 5 nearest Te (at first 2.85 to 3.42 Å away) move by up to 0.1 Å outwards and 0.7 Å inwards. At a charge of −1, its 5 nearest Te (at first 2.85 to 3.42 Å away) move by up to 0.1 Å outwards and 0.7 Å inwards, and two Te have formed a bond of 2.72 Å. At a charge of +1, its 5 nearest Te (at first 2.85 to 3.42 Å away) move by up to 0.1 Å outwards and 0.7 Å inwards, and 4 atoms have between them formed 2 Te–Te bonds of 2.72 Å.", "At a charge of +1 and −1 at least one starting structure didn't settle, or rearranged the whole cell, and is left out. At a charge of −1 or above, the vacancy's holes can bond the anions around it in many ways. So further starting structures brought those anions together, or moved one towards the empty site. The most promising new structures, if any, were also relaxed in r²SCAN+rVV10, and count where it finds them clearly lower. A still lower one isn't ruled out. That near the conduction-band bottom, and at so high a charge, (−1/−3) may not lie in the gap at all, given the error of the correction for the cell's size."]}, "run_times": {"this_property": ["Our DFT code, r²SCAN single point, 2 runs (10 atoms): 9 s (36 k-points) and 16 s (120 k-points) on 4 vCPUs (AMD EPYC).", "Our DFT code, r²SCAN single point with band energies, 4 runs (10 atoms, 81 k-points): from 7 s (bands at 68 k-points) to 13 s (bands at 132 k-points) on 16 vCPUs (AMD EPYC), summing to 39 s.", "Our DFT code, r²SCAN single point with band energies, 3 runs (10 atoms): from 7 s (60 k-points, bands at 4 k-points) to 18 s (81 k-points, bands at 30 k-points) on 4 vCPUs (AMD EPYC), summing to 38 s.", "Our DFT code, HSE06 single point with band energies (10 atoms, 60 k-points, bands at 11 k-points): 5.7 min on 16 vCPUs (AMD EPYC).", "Our DFT code, r²SCAN DFPT permittivity and Born charges with their ground state (10 atoms, 30 k-points): 2.9 min on 16 vCPUs (AMD EPYC).", "Our DFT code, r²SCAN DFPT Γ-point phonons with their ground state (10 atoms, 30 k-points): 6.9 min on 16 vCPUs (AMD EPYC).", "pydefect, finite-size charge corrections, 42 runs: 2 to 4 s each on 4 vCPUs, summing to 2.2 min.", "Our DFT code, HSE06 single point of the perfect supercell for the step to the valence-band top (50 atoms, 1 k-point): 73 s on 16 vCPUs (Intel Xeon).", "Our DFT code, HSE06 single point with band edges for the step to the valence-band top (10 atoms, 72 k-points): 1.8 min on 16 vCPUs (Intel Xeon).", "Its runs, timed or not, include those on the perfect crystal, and the semilocal search for the defect's structures."]}}